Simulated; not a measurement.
{"formula": "CaY3Mn4Si4", "space_group": "P4mm", "property": "plasma frequency and Fermi velocity", "method": {"name": "r²SCAN", "program": "The DFT code and BoltzTraP2 26.3.1", "known_error": "In our tests on 28 metals, its plasma frequencies missed the measured ones by 13% in the median and were mostly too high, most of all in the magnets Fe and FeSn, at 1.7 and 2.6 times the measured."}, "notes": ["BoltzTraP2 interpolated the bands from 435 irreducible k-points. The sums over the Fermi surface are at 300 K, without spin–orbit coupling. The plasma frequency is Drude's, unscreened. All electrons are taken to have one mean free path λ, which isn't calculated. Correlations that make electrons heavier are left out.", "These are the figures of the magnetic order that is given, and can change much with that order.", "The remaining notes are on the crystal's structure and ground state.", "r²SCAN can give a metal moments that are too large, or that the real one lacks, and can choose the wrong order.", "r²SCAN's large moments on Mn made several metals' volumes over 5% too large in our tests."], "values": {"plasma_frequency_eV": 1.17, "rms_fermi_velocity_1e5_m_per_s": 1.41, "resistivity_times_mean_free_path_1e-16_ohm_m2": 56.8, "lowest_plasma_frequency_eV": 0.77, "highest_plasma_frequency_eV": 1.33, "resistivity_times_mean_free_path_along_best_axis_1e-16_ohm_m2": 46.9, "resistivity_times_mean_free_path_along_worst_axis_1e-16_ohm_m2": 98.2}, "structure": {"cell": {"a": 4.051, "c": 14.335}, "sites": [["Ca", "1a", 0, 0, 0], ["Y", "1a", 0, 0, 0.503], ["Y", "1b", 0.5, 0.5, 0.1612], ["Y", "1b", 0.5, 0.5, 0.6568], ["Mn", "2c", 0.5, 0, 0.331], ["Mn", "2c", 0.5, 0, 0.8283], ["Si", "1a", 0, 0, 0.2217], ["Si", "1a", 0, 0, 0.7179], ["Si", "1b", 0.5, 0.5, 0.4405], ["Si", "1b", 0.5, 0.5, 0.935]], "relaxed_in": "r²SCAN", "starting_structure": "a calculated one, made by putting other elements into a structure from the Materials Project or the Crystallography Open Database and relaxing it with the learned potential PET-OMat"}, "ground_state": {"method": "r²SCAN", "program": "dft", "energy_above_hull_meV_per_atom": 22, "magnetic_order": "antiferromagnetic"}, "notes_on_the_results": {"notes": ["The plasma frequency is 1.33 eV in the ab plane and 0.77 along c, with a root mean square of 1.17. On their own k-mesh, these sums have 0.52 states per eV and atom at the Fermi level.", "The resistivity times λ is 46.9 × 10⁻¹⁶ Ω m² in the ab plane and 98.2 along c, with a harmonic mean of 56.8."]}, "run_times": {"this_property": ["r²SCAN single point with band energies, 5 runs (12 atoms, 392 k-points, spin-polarised): from 29 s (bands at 75 k-points) to 98 s (bands at 435 k-points) on 16 vCPUs, summing to 5.6 min.", "BoltzTraP2, band interpolation and Boltzmann transport, 3 runs (12 atoms): from 3 s (12 bands, 75 irreducible k-points) to 4 s (14 bands, 435 irreducible k-points) on 4 vCPUs (Intel Xeon), summing to 10 s.", "Together these used 90 vCPU-minutes."]}}